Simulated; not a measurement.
{"formula": "BaAu11", "space_group": "I4_1/amd", "property": "electric field gradients and quadrupole couplings", "method": {"name": "r²SCAN", "program": "dft", "known_error": "These runs use's own PAW data, which differ from the ground state's."}, "notes": ["The gradients are for atoms at rest. Vzz is the tensor's principal value of largest size. A coupling is the size of eQVzz/h, for the isotope's tabulated quadrupole moment Q (Stone, IAEA, INDC(NDS)-0833, 2021). A site's number counts its element's sites in the structure's order.", "Spin–orbit coupling is left out, which can move the gradients at and beside Au. In our tests it moved some heavy elements' by next to nothing, and Bi's in Bi₂Se₃ by over half."], "caution": "Some of these results are doubtful; see the notes after them.", "values": {"sites": {"Ba": {"Vzz_1e21_V_per_m2": 3.43, "asymmetry": 0.0, "isotope": "137Ba", "quadrupole_coupling_size_MHz": 19.6, "highest_NQR_line_MHz": 9.79}, "Au1": {"Vzz_1e21_V_per_m2": 14.3, "asymmetry": 0.0, "Vzz_axis": "along c", "isotope": "197Au", "quadrupole_coupling_size_MHz": 189, "highest_NQR_line_MHz": 94.7}, "Au2": {"Vzz_1e21_V_per_m2": 11.9, "asymmetry": 0.61, "Vzz_axis": "at 78° to its shortest bond (to Au)", "isotope": "197Au", "quadrupole_coupling_size_MHz": 157, "highest_NQR_line_MHz": 83.2}, "Au3": {"Vzz_1e21_V_per_m2": -10.7, "asymmetry": 0.63, "Vzz_axis": "at 34° to its shortest bond (to Au)", "isotope": "197Au", "quadrupole_coupling_size_MHz": 141, "highest_NQR_line_MHz": 75.2}}}, "structure": {"origin_choice": 2, "cell": {"a": 11.399, "c": 7.457}, "sites": [["Ba", "4a", 0, 0.75, 0.125], ["Au", "4b", 0, 0.25, 0.375], ["Au", "8d", 0, 0, 0.5], ["Au", "32i", 0.1203, 0.0409, 0.1792]], "relaxed_in": "r²SCAN", "starting_structure": "a calculated one from the Alexandria database"}, "ground_state": {"method": "r²SCAN", "program": "dft", "energy_above_hull_meV_per_atom": 15, "magnetic_order": "none"}, "notes_on_the_results": {"notes": ["By Löwdin's projections in the DFT code, Au1's d orbitals hold 9.79 electrons, and dxy + dx²−y² − (dxz + dyz)/2 − dz² is 0.00, with z along the axis of Vzz; Au2's d orbitals hold 9.77 electrons, and dxy + dx²−y² − (dxz + dyz)/2 − dz² is −0.01, with z along the axis of Vzz; Au3's d orbitals hold 9.76 electrons, and dxy + dx²−y² − (dxz + dyz)/2 − dz² is +0.02, with z along the axis of Vzz. These counts move charge from anions to cations, so they compare only between sites with like neighbours, and to about 0.03 electron. A positive imbalance makes Vzz more positive, but uneven p orbitals, which aren't counted, often outweigh it.", "The gradient at Au1, Au2 and Au3 is less sure than the known error says. Those of linear gold(I) were 11 to 38% too small, and those of square-planar gold(III) up to 1.9 mm/s off, most of all where the measured one is near zero.", "At Ba, a coarser mesh of k-points may change the gradient by up to a quarter, or by 0.04 × 10²¹ V/m² where it is small."]}, "run_times": {"this_property": ["r²SCAN single point with electric field gradients (24 atoms, 384 k-points): 4.3 min on 4 vCPUs (Intel Xeon).", "r²SCAN single point with electric field gradients on a coarser k-mesh as a check (24 atoms, 180 k-points): 2.1 min on 4 vCPUs (Intel Xeon).", "r²SCAN single point (24 atoms, 180 k-points): 56 s on 16 vCPUs (Intel Xeon).", "Together these used 41 vCPU-minutes."]}}